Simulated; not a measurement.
{"what": "The least recoil energy that knocks F off a surface, as in sputtering and in the ion step of plasma atomic layer etching", "surface": "Si(100)-(2×1), with one H on each dimer atom, then modified (added HF: 2 in the cell, or 1.7 per nm²)", "kick": "It's given to the F atom, along the outward normal.", "series": "Other records change the material, its ending, the modifier, its coverage, the kicked atoms or the angle.", "method": "Born–Oppenheimer molecular dynamics in plane-wave PAW DFT, with r²SCAN in VASP, a cutoff of 400 eV and no dipole correction. It has a shifted 2×2 mesh, Gaussian smearing of 0.08 eV, whose free energy it follows, and the PAW files F, H and Si.", "search": "The kicked atoms are given one common velocity, and the rest start still, at 0 K. Velocity Verlet moves them on VASP's forces, with no thermostat and a time step that keeps each move under about 0.1 Å. As bonds stretch, the electrons are solved again from spin-polarised starts, and a lower state is taken. A trial near the threshold then goes back to about where that state became the lower. The energy that it still gains is added to the outward motion of the kicked atoms and their ligands. A trial ends once the leading atom has turned back, or has come clear, with whatever it carries, by 2.5 Å more than the covalent radii's sum and at least 4 Å, or by 0.8 Å less once it's over the whole slab and pulled by under 0.2 eV/Å. One that does neither in 1.6 ps or 700 steps, or that nears the slab's next image, counts as not leaving. One that is clear counts as leaving if it has energy to spare. That is its kinetic energy along the normal, less the binding that remains and the numerical drift of the total energy, of which a hot molecule, or one with atoms that weren't kicked, is charged only its rise's share. The binding comes from the slab and the fragment calculated apart, each neutral and as it stands. Kicks are tried until one that takes it off and one that doesn't lie within 6%. That assumes that a stronger kick never does less, which can fail where the atom runs into others or can take them with it. Where that seemed likely, a weaker kick was tried too.", "limits": "This is one site and one direction, and counts only the first flight. What leaves is taken to be neutral, and the electrons stay in their lowest state that was found. Their total spin is free to change, which a real flight may be too quick for, and would then cost more. There are no vibrations, which would spread the threshold, and no spin–orbit coupling, which would lower it for a heavy open-shell atom. It isn't the ion energy at which sputtering begins, since an ion passes on only part of its energy, and that has to be turned outwards.", "check_against_measurements": "Three thresholds in r²SCAN were checked against electron-beam damage. A threshold's largest part is the energy to free an atom, which was checked by 24 elements' cohesive energies, without zero-point or spin–orbit terms. In r²SCAN those are a mean of 0.36 eV (6%) off, and the differences between elements 0.51 eV (25%), of which 94% have the right sign. The three thresholds meet the marks that were set beforehand, but those differences miss theirs, of 20%, so a comparison between elemental solids is rough. Its bonds to other elements weren't checked.", "slab": "F₂H₂₆Si₅₆, over 118 Å². The slab was cut from the bulk crystal, with 7 atomic layers and an H-capped back. The lowest 2 layers and their H are held. Of the surface before its modification: This is the flat monohydride, whereas a wafer that was last cleaned in HF is rougher and richer in H. The modified layer is the lowest, in r²SCAN+rVV10 in our DFT code, of those that learned potentials proposed after 4,621 trial structures. A plasma leaves a layer that is less ordered, and often thicker. Its lattice is r²SCAN+rVV10's, from our DFT code. Its free atoms were relaxed in r²SCAN in VASP, to a largest force of 0.04 eV/Å.", "threshold_in_r²SCAN": {"eV": 7.68, "between_eV": [7.375, 7.781], "found": "where the spare energy vanishes, by interpolation", "the_F_leaves_just_above_it_as": "F", "ratio_to_the_frozen_removal_energy": 1.22}, "the_kicked_atoms": {"about": "In r²SCAN, before the kick. Bonds are judged by distance, up to 1.25 times the covalent radii's sum, but none is counted between a compound's cations, and only one for an H on a non-metal. Bader's charges scatter by about 0.1 e between like atoms, and divide a bond between the host's own atoms unreliably.", "kicked_mass_Da": 19.0, "depth_of_the_F_under_the_highest_atom_Å": 0.13, "bonds_to_the_rest_Å": {"F–Si": [1.6]}, "Bader_charges_e": {"the_kicked_F": -0.85, "mean_of_the_atoms_that_hold_it": {"Si": 1.41}}, "the_slab's_gap_on_these_k_points_eV": 1.77}, "frozen_removal_energy": {"about": "The energy to take the kicked atoms far away with every atom frozen, theirs and the slab's, as single points on the r²SCAN structure. The slab and the free atoms are each neutral, and each the lowest that a few starting spins led to. The other methods start from r²SCAN's electronic states, and only rVV10 has long-range dispersion. Nothing relaxes, so it's more than a desorption energy.", "eV": {"r²SCAN": 6.28, "r²SCAN+rVV10": 6.33, "PBEsol": 6.61, "RPBE": 5.98, "HSE06": 6.16}, "the_methods": "agree that it costs energy", "spread_eV": 0.63, "spread_%_of_r²SCAN's": 10.0, "moments_in_r²SCAN_μB": {"free F": 1, "the slab that is left": 1.0}}, "trials_in_r²SCAN": [{"kick_eV": 7.375, "outcome": "F comes clear, but would fall back", "after_fs": 93, "steps_calculated": 65, "highest_rise_Å": 3.39, "kinetic_energy_along_the_normal_eV": 0.21, "binding_that_remains_eV": 0.6, "spare_eV": -0.41, "gained_by_changes_of_spin_state_eV": 0.03, "drift_of_the_total_energy_%_of_the_kick": 0.4}, {"kick_eV": 7.781, "outcome": "F leaves", "after_fs": 70, "steps_calculated": 50, "highest_rise_Å": 3.38, "kinetic_energy_along_the_normal_eV": 0.84, "binding_that_remains_eV": 0.66, "spare_eV": 0.14, "gained_by_changes_of_spin_state_eV": 0.04, "drift_of_the_total_energy_%_of_the_kick": 0.6}, {"kick_eV": 9.093, "outcome": "F leaves", "after_fs": 52, "steps_calculated": 40, "highest_rise_Å": 3.4, "kinetic_energy_along_the_normal_eV": 2.53, "binding_that_remains_eV": 0.63, "spare_eV": 1.85, "gained_by_changes_of_spin_state_eV": 0.03, "drift_of_the_total_energy_%_of_the_kick": 0.5}], "the_slowest_flight_that_left": {"about": "In r²SCAN, after the kick of 7.781 eV. The rise, the kinetic energy and the pull are along the normal, for the centre of mass of the kicked atoms with any ligands that hung on them, less any that have broken away. Their moment is that within the PAW spheres, which hold only part of it.", "columns": ["fs", "rise_Å", "kinetic_energy_eV", "the_cell's_potential_energy_eV", "pull_back_eV_per_Å", "moment_μB"], "rows": [[6.26, 0.54, 6.36, 1.37, 3.75, 0.0], [13.45, 1.07, 4.45, 3.0, 3.25, 0.0], [20.51, 1.5, 3.17, 4.04, 2.62, 0.0], [31.01, 2.03, 1.96, 5.13, 1.99, 0.0], [43.01, 2.51, 1.32, 5.9, 1.04, 0.45], [58.01, 3.02, 0.97, 6.3, 0.47, 0.5]], "hardest_pull_eV_per_Å": 3.79, "at_a_rise_of_Å": 0.62, "as_F_comes_clear": {"angle_from_the_normal_deg": 26, "kinetic_energy_of_its_sideways_motion_eV": 0.21, "kinetic_energy_of_the_slab_eV": 0.51, "largest_move_of_an_atom_of_the_slab_Å": 0.68}}, "least_energy_of_a_particle_that_could_give_the_kick": {"about": "By the kinematics of one elastic head-on collision, from the r²SCAN threshold. They hold only for one direct hit from behind the atom, as by an electron that has crossed a thin foil, and aren't thresholds for a plasma's ions.", "an_ion_eV": {"He": 13.4, "Ne": 7.69, "Ar": 8.79, "Kr": 12.7, "Xe": 17.4}, "an_electron_keV": 62.7}, "tests_of_the_method": {"The frozen removal energy in r²SCAN on a Γ-centred 3×3 mesh": {"eV": 6.28, "difference_eV": 0.0, "difference_%": 0.0}}, "structure": {"about": "In Å, with atoms counted from 0.", "cell": [[10.872, 0.0, 0.0], [0.0, 10.872, 0.0], [0.0, 0.0, 24.4]], "symbols": ["Si", "Si", "Si", "Si", "Si", "Si", "Si", "Si", "Si", "Si", "Si", "Si", "Si", "Si", "Si", "Si", "H", "H", "H", "H", "H", "H", "H", "H", "H", "H", "H", "H", "H", "H", "H", "H", "Si", "Si", "Si", "Si", "Si", "Si", "Si", "Si", "Si", "Si", "Si", "Si", "Si", "Si", "Si", "Si", "Si", "Si", "Si", "Si", "Si", "Si", "Si", "Si", "Si", "Si", "Si", "Si", "Si", "Si", "Si", "Si", "Si", "Si", "Si", "Si", "Si", "Si", "Si", "Si", "H", "H", "H", "F", "H", "H", "H", "H", "H", "H", "H", "F"], "positions": [[5.436, 5.436, 2.928], [8.154, 8.154, 2.928], [5.436, 0.0, 2.928], [8.154, 2.718, 2.928], [0.0, 5.436, 2.928], [2.718, 8.154, 2.928], [0.0, 0.0, 2.928], [2.718, 2.718, 2.928], [9.513, 6.795, 4.287], [1.359, 9.513, 4.287], [9.513, 1.359, 4.287], [1.359, 4.077, 4.287], [4.077, 6.795, 4.287], [6.795, 9.513, 4.287], [4.077, 1.359, 4.287], [6.795, 4.077, 4.287], [4.63, 4.63, 2.006], [6.242, 6.242, 2.006], [7.348, 7.348, 2.006], [8.959, 8.959, 2.006], [4.632, 10.068, 2.0], [6.239, 0.804, 2.0], [7.35, 1.914, 2.0], [8.957, 3.522, 2.0], [0.804, 6.239, 2.0], [10.068, 4.632, 2.0], [3.522, 8.957, 2.0], [1.914, 7.35, 2.0], [0.806, 0.806, 2.006], [10.066, 10.066, 2.006], [1.912, 1.912, 2.006], [3.524, 3.524, 2.006], [8.171, 5.432, 5.646], [0.002, 8.136, 5.646], [8.136, 0.005, 5.644], [10.857, 2.721, 5.641], [2.713, 5.451, 5.637], [5.432, 8.172, 5.646], [2.721, 10.856, 5.641], [5.451, 2.716, 5.64], [1.362, 6.79, 7.034], [4.074, 9.515, 7.037], [1.332, 1.331, 6.962], [4.1, 4.105, 6.957], [6.826, 6.825, 6.969], [9.481, 9.486, 6.968], [6.794, 1.363, 7.034], [9.515, 4.074, 7.037], [0.033, 5.402, 8.412], [2.719, 8.147, 8.41], [-0.047, -0.047, 8.303], [2.717, 2.719, 8.23], [5.474, 5.487, 8.297], [8.148, 8.162, 8.385], [5.414, 0.028, 8.409], [8.163, 2.71, 8.416], [4.11, 6.753, 9.73], [6.779, 9.526, 9.748], [4.001, 1.435, 9.703], [6.726, 4.09, 9.706], [9.547, 6.812, 9.726], [1.332, 9.554, 9.715], [9.563, 1.321, 9.735], [1.436, 3.99, 9.718], [3.218, 4.929, 10.935], [5.253, 8.314, 11.059], [2.219, 0.504, 10.921], [4.914, 3.218, 10.938], [8.244, 5.329, 10.982], [11.008, 8.063, 11.071], [8.045, 10.998, 11.067], [0.517, 2.202, 10.944], [4.22, 9.298, 11.49], [8.702, 10.299, 12.2], [0.206, 2.536, 12.358], [7.543, 6.057, 12.229], [7.098, 11.992, 11.648], [10.296, 8.732, 12.188], [2.853, 5.278, 12.336], [5.28, 2.852, 12.335], [5.853, 7.747, 12.287], [2.588, 0.152, 12.321], [11.989, 7.113, 11.665], [9.246, 4.279, 11.686]], "held_atoms": [0, 1, 2, 3, 4, 5, 6, 7, 8, 9, 10, 11, 12, 13, 14, 15, 16, 17, 18, 19, 20, 21, 22, 23, 24, 25, 26, 27, 28, 29, 30, 31], "kicked_atoms": [75], "direction_of_the_kick": [0, 0, 1], "moves_of_over_0.2_Å_by_the_end_of_the_trial_at_7.781_eV": {"Si 59": [0.02, 0.14, 0.24], "Si 60": [-0.14, -0.01, 0.25], "Si 68": [-0.13, 0.14, 0.65], "H 72": [0.27, -0.26, 0.44], "F 75": [0.59, -0.61, 3.38], "H 77": [0.16, 0.11, 0.06], "H 80": [0.39, -0.37, -0.3], "F 83": [-0.03, 0.04, 0.22]}}, "run_times": ["r²SCAN relaxation in VASP (84 atoms): 225 s on 32 vCPUs (Intel Xeon).", "single point in VASP (r²SCAN), 7 runs (83 to 84 atoms): 58 to 420 s each on 32 vCPUs (AMD EPYC, Intel Xeon).", "single points of a free atom or molecule in VASP, in several spin states (r²SCAN) (1 atoms): 45 s on 16 vCPUs (AMD EPYC).", "a leg of a r²SCAN trajectory in VASP, 4 runs (84 atoms): 3,177 to 4,607 s each on 32 vCPUs (AMD EPYC, Intel Xeon).", "single points in VASP (r²SCAN, r²SCAN+rVV10, PBEsol, RPBE), 2 runs (83 to 84 atoms): 108 to 321 s each on 32 vCPUs (AMD EPYC, Intel Xeon).", "single points of a free atom or molecule in VASP, in several spin states (r²SCAN, r²SCAN+rVV10, PBEsol, RPBE) (1 atoms): 59 s on 16 vCPUs (AMD EPYC).", "r²SCAN single point in VASP, with Bader's charges by critic2 (84 atoms): 102 s on 32 vCPUs (AMD EPYC).", "single points in VASP (r²SCAN, HSE06), 2 runs (83 to 84 atoms): 555 to 796 s each on 32 vCPUs (AMD EPYC, Intel Xeon).", "single points of a free atom or molecule in VASP, in several spin states (r²SCAN, HSE06) (1 atoms): 47 s on 16 vCPUs (AMD EPYC)."]}